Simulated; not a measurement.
{"molecule": "Ga(NEt2)2", "what": "The cross section and rate for the ionisation of bis(diethylamido)gallium by electrons, with its polarisability, in the gas", "formula": "C8H20GaN2", "ligands": {"NEt2": "diethylamido"}, "about": "Each species is calculated as one molecule in vacuum, in its lowest form found. Molecules are chosen to fill series, and some have never been made.", "series": ["The ions of M(NEt2)2, in the gas", "The ions of Ga(NEt2)X, in the gas", "The ions of GaX2, in the gas", "The ions of GaH₂₋ₙ(NEt2)ₙ, in the gas", "The ions of GaMe₂₋ₙ(NEt2)ₙ, in the gas", "The ions of GaCl₂₋ₙ(NEt2)ₙ, in the gas", "The ions of Ga(NEt2)ₙ, in the gas"], "method": {"structure": "The lowest form found of the neutral, a doublet, from starts that the learned potential OrbMol-v2 proposed. It was relaxed in ωB97X-D3(BJ), in PySCF.", "cross_section": "The binary-encounter-Bethe (BEB) model of Kim and Rudd (Phys. Rev. A 50, 3954), a formula with no fitted constant, on the binding and kinetic energies of Hartree–Fock orbitals from PySCF 2.15.1. Those are in def2-TZVP. The level with the largest share (98%) of the orbital that ωB97X-D3(BJ)'s ion lacks is moved to ωB97M-V's vertical ionisation energy, as is any that lies above that, and the others keep Hartree–Fock's energies, which are often too deep. The rates depend strongly on those levels, so they're rougher than the peak. It's the total over all the ions that a collision gives, but leaves out excitation followed by autoionisation. Orbitals of like energies are listed together. Atoms beyond Ne have that basis uncontracted, and SBKJC core potentials, after Huo and Kim (Chem. Phys. Lett. 319, 576). Ionisation from those cores is left out.", "on_G₀W₀'s_levels": "The same sum, on ωB97X-D3(BJ)'s orbitals in that basis, with their binding energies from PySCF's G₀W₀ (density-fitted, by analytic continuation), and with no level moved. Each estimates a band of the photoelectron spectrum, without spin–orbit coupling, though beyond about 20 eV a real band often breaks up into satellites. Levels that DFT puts deeper than 40 eV only keep DFT's energies, and are marked so. A level's make-up is Löwdin's, in the free atoms' orbitals. Each spin has levels of its own, which only roughly stand for the ion's multiplets.", "dipole_and_polarisability": "ωB97M-V without its VV10 term, in PySCF, with all electrons in x2c-TZVPPall and diffuse functions. The polarisability is the electronic part alone, from the dipole in small static fields."}, "checks_against_measurements": ["On 13 measured peak cross sections of main-group molecules (etchants, CO2 and halides of Si, Ga, Ge and Sn), BEB on Hartree–Fock's levels is off by a mean of 1.54 Å² (20.6%), and it misses the limits that were set beforehand (20% in values, 50% in their differences, and 85% of those with the right sign). Its mean signed error is -9.8%, and its largest is 3.71 Å². Its differences between related molecules are 38% off, and 10 of the 11 that are clearly not zero have the right sign. On those 13, BEB on G₀W₀'s levels is off by 22.7%, and misses the limits too. On 7 more (alcohols, oxides of nitrogen and C2H2), which are too few to judge, the two are off by 12.5% and 20.6%, or 16.1% and 19.5% with a rough value for SiMe4.", "The rates, and the cross sections away from the peak, aren't checked.", "On 240 measured photoelectron bands up to 20 eV, of 50 small closed-shell molecules with no metal (matched in order), G₀W₀ is off by a mean of 0.24 eV (1.6%) and at most 1.0 eV, which passes the limit of 3% that was set beforehand. On 58 measured first bands of closed shells, many with heavy atoms, G₀W₀ is off by a mean of 0.15 eV (1.3%) and at most 0.5 eV, which passes the limit of 3% that was set beforehand. Radicals' aren't checked.", "On 16 measured polarisabilities (of hydrides, halides, three metallocenes and OsO4), ωB97M-V is off by a mean of 0.31 Å³ (3.6%), which passes the limit of 6% that was set beforehand, as do its trends. It had no case like this one, so this counts as unchecked."], "vertical_ionisation_energy_eV": {"ωB97M-V": 6.8, "PBE0-D3(BJ)": 6.61, "r²SCAN-D4": 6.52, "B2GP-PLYP-D3(BJ)": 6.54}, "Hartree–Fock_orbitals_[binding_eV,kinetic_eV,electrons]": [[7.8, 35.9, 1, "moved to the ionisation energy"], [8.8, 44.0, 1], [9.1, 39.7, 1], [9.5, 40.1, 2], [11.4, 45.0, 1], [11.9, 42.8, 1], [12.7, 33.1, 4], [12.9, 36.5, 1], [13.2, 31.6, 5], [13.8, 30.3, 4], [14.3, 32.0, 5], [14.6, 29.9, 3], [15.2, 30.1, 3], [15.5, 29.2, 1], [16.5, 27.0, 4], [16.9, 29.1, 4], [17.3, 26.5, 3], [17.6, 28.8, 1], [21.0, 38.0, 3], [21.5, 36.8, 1], [22.8, 35.9, 4], [25.9, 41.4, 4], [27.7, 36.8, 4], [30.9, 235.7, 2], [31.1, 282.3, 2], [31.4, 346.6, 6], [32.3, 162.1, 1], [32.4, 123.4, 2], [32.5, 144.5, 1], [122.6, 166.7, 6], [178.5, 88.6, 2], [305.5, 435.9, 16], [422.3, 601.9, 4]], "BEB_cross_section_Å²": {"8 eV": 0.186, "10 eV": 0.712, "12 eV": 1.56, "15 eV": 3.81, "20 eV": 9.85, "30 eV": 19.0, "50 eV": 26.9, "70 eV": 28.6, "100 eV": 28.0, "200 eV": 22.5, "500 eV": 13.4, "1000 eV": 8.21}, "its_peak": {"eV": 76, "Å²": 28.7}, "BEB_rate_coefficient_for_Maxwellian_electrons_m³_per_s": {"kT = 2 eV": {"value": 1e-15, "with_the_methods'_highest_and_lowest_ionisation_energies": [1e-15, 1.1e-15]}, "kT = 3 eV": {"value": 6.4e-15, "with_the_methods'_highest_and_lowest_ionisation_energies": [6.4e-15, 6.7e-15]}, "kT = 5 eV": {"value": 3.8e-14, "with_the_methods'_highest_and_lowest_ionisation_energies": [3.8e-14, 3.8e-14]}, "kT = 10 eV": {"value": 1.9e-13, "with_the_methods'_highest_and_lowest_ionisation_energies": [1.9e-13, 1.9e-13]}}, "on_G₀W₀'s_levels": {"G₀W₀_levels_[binding_eV,kinetic_eV,electrons,make-up]": [[6.9, 39.7, 1, "36% N 2p, 24% Ga 4s"], [7.8, 45.1, 1, "67% N 2p"], [8.1, 40.4, 1, "64% N 2p"], [8.4, 41.6, 2, "58% N 2p"], [10.5, 47.7, 1, "43% N 2p, 24% C 2p"], [10.9, 46.1, 1, "39% N 2p, 27% C 2p"], [12.0, 33.4, 4, "52% C 2p, 39% H 1s"], [12.3, 34.1, 2, "52% C 2p, 30% H 1s"], [12.4, 34.1, 2, "56% C 2p, 31% H 1s"], [12.5, 30.4, 2, "50% C 2p, 37% H 1s"], [13.0, 31.1, 4, "58% C 2p, 35% H 1s"], [13.3, 33.0, 5, "60% C 2p, 26% H 1s"], [13.6, 30.9, 3, "57% C 2p, 27% H 1s"], [14.2, 31.5, 3, "59% C 2p, 25% H 1s"], [14.4, 30.1, 1, "54% C 2p, 25% H 1s"], [15.3, 27.5, 4, "62% C 2p, 26% H 1s"], [15.6, 29.7, 5, "58% C 2p"], [15.9, 28.2, 2, "53% C 2p, 22% H 1s"], [16.1, 30.1, 1, "47% C 2p, 20% H 1s"], [18.7, 42.2, 2, "30% C 2p, 29% H 1s"], [19.0, 39.7, 2, "27% H 1s, 26% C 2p"], [20.4, 37.4, 4, "36% C 2s, 32% H 1s"], [22.6, 56.2, 2, "40% C 2s, 26% H 1s"], [22.7, 48.7, 2, "41% C 2s, 26% H 1s"], [24.2, 57.5, 1, "54% C 2s, 24% H 1s"], [24.2, 65.5, 1, "53% C 2s, 23% H 1s"], [24.3, 109.3, 1, "45% C 2s, 22% Ga 3d"], [24.3, 127.1, 1, "42% C 2s, 28% Ga 3d"], [25.1, 287.1, 2, "79% Ga 3d"], [25.2, 328.8, 8, "92% Ga 3d"], [27.2, 53.8, 4, "39% N 2s, 29% C 2s"], [104.5, 165.6, 6, "100% Ga 3p", "DFT's"], [155.3, 87.9, 2, "99% Ga 3s", "DFT's"], [279.6, 435.5, 16, "99% C 1s", "DFT's"], [391.4, 601.4, 4, "100% N 1s", "DFT's"]], "BEB_cross_section_Å²": {"8 eV": 0.167, "10 eV": 1.1, "12 eV": 2.15, "15 eV": 5.45, "20 eV": 12.6, "30 eV": 22.9, "50 eV": 31.0, "70 eV": 32.6, "100 eV": 31.7, "200 eV": 25.2, "500 eV": 15.0, "1000 eV": 9.15}, "its_peak": {"eV": 72, "Å²": 32.7}, "BEB_rate_coefficient_for_Maxwellian_electrons_m³_per_s": {"kT = 2 eV": 1.4e-15, "kT = 3 eV": 8.7e-15, "kT = 5 eV": 4.9e-14, "kT = 10 eV": 2.4e-13}, "agreement": "Its first level, at 6.93 eV, is 2% above ωB97M-V's vertical ionisation energy. Its peak is 14% above that on Hartree–Fock's levels, and its rate at kT = 3 eV is 36% above theirs."}, "in_ωB97M-V": {"dipole_moment_D": 0.12, "mean_polarisability_Å³": 23.5}, "atoms_in_ωB97X-D3(BJ)_Å": "Ga 0.000 0.000 0.000; C -0.432 1.534 -3.372; C -0.763 1.973 -1.944; N -1.237 0.910 -1.064; C -2.528 0.356 -1.441; C -3.122 -0.520 -0.347; H 0.348 0.755 -3.365; H -1.314 1.125 -3.890; H -0.062 2.385 -3.967; H 0.139 2.419 -1.493; H -1.527 2.776 -1.977; H -3.219 1.199 -1.645; H -2.477 -0.227 -2.382; H -4.119 -0.889 -0.635; H -3.219 0.043 0.595; H -2.487 -1.402 -0.154; C 0.475 2.434 2.784; C 0.801 2.440 1.288; N 1.256 1.163 0.750; C 2.542 0.723 1.268; C 3.121 -0.436 0.467; H -0.314 1.696 3.004; H 0.119 3.425 3.110; H 1.356 2.180 3.394; H -0.098 2.749 0.731; H 1.575 3.208 1.086; H 2.489 0.431 2.336; H 3.244 1.579 1.222; H 4.115 -0.721 0.846; H 3.220 -0.164 -0.597; H 2.474 -1.328 0.533", "run_times": ["ωB97X-D3(BJ) relaxations of a neutral species, with its vibrations, and its single points in four functionals and with spin–orbit coupling, and its ions at that structure, its Hartree–Fock orbitals and its dipole in small fields, in PySCF (31 atoms): 2,671 s on 16 vCPUs (AMD EPYC).", "ωB97X-D3(BJ) single points of a neutral and its cation, with the neutral's Hartree–Fock orbitals and G0W0 levels, in PySCF (31 atoms): 820 s on 16 vCPUs (Intel Xeon)."]}